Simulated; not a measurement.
{"material": "amorphous ZrO₂", "defect": "Eu in place of Zr", "method": "These results are calculated by density functional theory, in the hybrid HSE06 unless a key names another functional. The film is modelled by 6 periodic cells, with no surface, which were chosen from 12 for a low energy and a wide gap. First the learned potential PET-MAD-S 1.6 quenched them from the melt at about 70 K/ps, with springs to keep hot anions from pairing. r²SCAN then aged each by keeping whichever of over 100 local disturbances lowered it, and r²SCAN+rVV10 relaxed it to zero stress. Plain r²SCAN then relaxed its atoms once more. Each site is a random Zr atom of a cell. The film only relaxes about the defect, and isn't melted or annealed with it, so an impurity that was there during growth may be bonded otherwise. Our plane-wave PAW DFT code relaxed each charge at fixed volume and spin, first in r²SCAN (500 eV) from distorted starts and from the neighbouring charges' structures, and then in HSE06 (450 eV) from the best of those, at Γ. Spin–orbit coupling and zero-point motion are left out. Charged cells have Kumagai and Oba's correction, and vertical levels that of Gake et al., both in our own code, with the film's dielectric constants from perturbation theory in r²SCAN, at Γ in one to three of its cells.", "known_error": "In our tests, mostly on vacancies, H and main-group guests in oxides and nitrides, a site's thermodynamic level in HSE06 moved by 0.05 eV in VASP at the same structures (root mean square), by 0.2 in a cell four times as large, and by 0.2 with 60% more starts, which moved a mean of six sites by 0.1. Most hardly moved, and a few by 1 eV or more. Those starts moved HSE06's vertical levels by 0.4 eV, and formation energies in both HSE06 and r²SCAN by 0.2, apart from two sites in Si₃N₄. Where we compared them, HSE06's gaps of such cells lay from about 1.5 eV under measured ones (SiO₂ and AlN) to about 1 over (Nb₂O₅), so whether a level near an edge is in a real film's gap isn't settled.", "check_against_measurements": "In HSE06, eleven vertical levels in amorphous oxides were 0.9 eV from measured absorption, photoemission and detrapping energies (root mean square), which misses our bar of 0.6, though an absorption also has the attraction that these leave out. The error in a change was 1.2 eV, against 2.1 for predicting none. HSE06's thermodynamic levels in two silicate glasses failed against redox potentials in melts: under 80% of pairs were in order, and changes were worse than predicting none. A melt compensates each charge and these cells don't, and the errors follow the defect's charge, by about 1 eV for each unit.", "warnings": ["Where a relaxed state has an unpaired hole on the film's anions, its spin was only tried parallel to the 4f shell's."], "definitions": "A level is the Fermi level at which two relaxed charges are equal in energy, whatever barrier lies between them. A vertical level keeps the atoms of its first charge, and has no attraction between electron and hole. Each method's edges are its own highest filled and lowest empty levels of the same cell with nothing added. They can be tail states, and they and the film's own traps can lie on the miscoordinated atoms that a fast quench leaves. U is the level at which a charge gains an electron less that at which it loses one. It is given only at sites where every carrier is on or beside the defect, and the spin on the Eu changes in both steps with no bond between anions made or broken, so its mean needn't be the difference of the mean levels. A carrier counts as spread if under about half of it lies in a sphere of 15 atoms' volume. So small a cell can't hold a shallow, hydrogen-like state. A state with no unpaired electron is spin-restricted. Each method has its own state of each charge, which is the lowest that it found, except that one with a spread carrier has to be 0.7 eV lower to count, and one with a carrier trapped elsewhere 0.5 eV. Charges that weren't tried can be lower, as the film itself can trap further carriers. A bond is any contact within 0.45 Å of the covalent radii's sum that no third atom bridges at over 80°. Formation energies have the Fermi level at the method's own valence edge, and exchange atoms with distorted bcc Eu and ω-Zr. They leave out what the glass itself gained, where undoing the defect shows a gain. If the Eu held all the change, its formal valence would be the charge plus 4. An atom's spin or share is that in its Voronoi cell.", "charges_tried": ["0", "−1", "−2"], "site": "3 of 6", "place_angstrom": [9.52, 7.8, 0.93], "bonds_of_the_Zr_that_was_there_in_r2scan": "O at 1.99, O at 2.02, O at 2.20, O at 2.25, O at 2.27, O at 2.27, O at 2.31 Å", "the_host_cells_atoms_by_number_of_bonds_in_r2scan": {"O": {"2": 2, "3": 44, "4": 26}, "Zr": {"5": 1, "6": 14, "7": 17, "8": 4}}, "structure_before_relaxing_made_from_the_r2scan_host": {"lattice_angstrom": [[10.934, -0.122, 0.162], [-0.114, 11.28, 0.072], [0.161, 0.07, 10.862]], "positions_angstrom": {"O1": [3.13, 9.31, 3.2], "O2": [2.6, 5.38, 9.8], "O3": [5.47, 4.79, 5.38], "O4": [10.8, 6.61, 10.31], "O5": [4.55, 7.03, 3.26], "O6": [2.62, 10.76, 8.12], "O7": [4.6, 0.75, 9.43], "O8": [3.43, 4.46, 2.07], "O9": [6.38, 7.21, 7.99], "O10": [10.29, 1.44, 11.53], "O11": [7.09, 6.42, 3.68], "O12": [6.81, 1.28, 4.74], "O13": [9.45, -0.11, 6.65], "O14": [0.7, 9.49, 3.93], "O15": [7.52, 9.7, 7.96], "O16": [8.4, 7.69, 9.93], "O17": [2.09, 2.19, 8.44], "O18": [2.09, 0.56, 2.9], "O19": [9.95, 2.79, 7.47], "O20": [8.09, 10.7, 4.19], "O21": [4.83, 9.09, 8.9], "O22": [7.8, 10.85, 10.19], "O23": [1.36, 7.56, 6.01], "O24": [4.35, 2.72, 0.36], "O25": [3.5, 4.63, 7.32], "O26": [9.49, 7.07, 3.08], "O27": [10.01, 9.75, 10.71], "O28": [7.24, 2.45, 10.12], "O29": [2.85, 8.97, 0.73], "O30": [9.56, 6.37, 6.43], "O31": [8.59, 5.69, 1.14], "O32": [11.3, 3.45, 9.98], "O33": [6.01, 9.33, 2.89], "O34": [0.92, 5.54, 1.14], "O35": [10.4, 11.09, 2.65], "O36": [4.42, 11.37, 4.52], "O37": [10.81, 5.21, 4.39], "O38": [1.76, 3.09, 3.58], "O39": [4.76, 0.81, 1.92], "O40": [8.69, 3.93, 5.16], "O41": [4.44, 7.04, 6.27], "O42": [0.84, 10.7, 6.16], "O43": [-0.87, 3.77, 2.12], "O44": [10.79, 1.36, 4.8], "O45": [3.03, 5.32, 4.55], "O46": [4.48, 3.01, 3.83], "O47": [6.97, 3.86, 3.37], "O48": [7.43, 1.69, 7.17], "O49": [7.08, 4.29, 7.31], "O50": [3.61, 6.7, 0.73], "O51": [1.58, 7.08, 3.39], "O52": [0.49, 8.33, 1.2], "O53": [8.52, -2.15, 1.88], "O54": [2.6, 1.38, 5.91], "O55": [9.32, 8.7, 5.12], "O56": [7.27, 0.68, 1.59], "O57": [3.28, 9.25, 5.98], "O58": [-0.09, 0.63, 8.6], "O59": [2.0, -0.06, 10.96], "O60": [5.85, 5.12, 1.22], "O61": [8.75, 4.98, 9.45], "O62": [4.89, 2.57, 6.55], "O63": [2.16, 8.43, 9.18], "O64": [5.61, 5.13, 9.49], "O65": [1.75, 2.48, 11.95], "O66": [5.15, 10.12, 0.27], "O67": [11.18, 5.35, 8.0], "O68": [6.61, 9.12, 5.47], "O69": [5.36, 10.92, 7.0], "O70": [6.27, 7.72, 11.27], "O71": [10.48, 8.63, 8.12], "O72": [1.26, 3.57, 6.27], "Zr73": [6.75, 3.14, 5.47], "Zr74": [9.7, 6.71, 8.46], "Zr75": [10.09, 10.6, 4.74], "Zr76": [8.11, 3.04, 8.47], "Zr77": [0.22, 1.96, 2.57], "Zr78": [1.01, 1.56, 10.16], "Zr79": [1.61, 5.07, 3.0], "Zr80": [6.15, 0.06, 3.25], "Zr81": [8.96, -0.27, 1.03], "Zr82": [0.53, 1.47, 6.7], "Zr83": [10.26, 4.59, 0.39], "Zr84": [1.49, 9.95, 1.99], "Zr85": [1.77, 4.26, 8.33], "Zr86": [3.31, 3.48, 5.48], "Zr87": [4.24, 4.82, 10.97], "Zr88": [5.41, 5.53, 7.36], "Zr89": [6.99, 5.89, -0.26], "Zr90": [7.69, 8.39, 3.82], "Zr91": [8.64, 5.02, 3.35], "Zr92": [4.13, 0.97, 7.46], "Zr93": [3.44, 10.21, 9.93], "Zr94": [5.26, 5.06, 3.3], "Zr95": [5.36, 8.72, 6.94], "Zr96": [4.59, 8.38, 1.72], "Zr97": [3.38, 2.28, 2.22], "Zr98": [1.96, 7.23, 10.82], "Zr99": [10.34, 4.45, 6.24], "Zr100": [7.32, 11.15, 6.26], "Zr101": [2.62, 10.86, 4.73], "Zr102": [10.79, 7.36, 4.73], "Zr103": [9.37, 10.25, 8.75], "Zr104": [3.12, 7.51, 4.69], "Zr105": [1.57, 9.12, 7.35], "Zr106": [6.62, 9.15, 9.83], "Zr107": [5.93, 1.19, 10.98], "Eu108": [9.52, 7.8, 0.93]}}, "gap_in_hse06_ev": 5.15, "gap_in_r2scan_ev": 3.99, "levels": [{"charges": "0/−1", "above_valence_edge_in_hse06_ev": 1.13, "below_conduction_edge_in_hse06_ev": 4.02, "above_valence_edge_in_r2scan_ev": 0.34, "notes_on_hse06": ["Here the spin changes on the atoms beside the Eu, and hardly on the Eu itself."]}, {"charges": "−1/−2", "above_valence_edge_in_hse06_ev": 3.95, "below_conduction_edge_in_hse06_ev": 1.2, "above_valence_edge_in_r2scan_ev": 2.86}], "vertical_levels": [{"from_charge": "0", "to_charge": "−1", "above_valence_edge_in_hse06_ev": 3.02, "below_conduction_edge_in_hse06_ev": 2.13}, {"from_charge": "−1", "to_charge": "−2", "above_valence_edge_in_hse06_ev": 4.87, "below_conduction_edge_in_hse06_ev": 0.27}, {"from_charge": "−2", "to_charge": "−1", "above_valence_edge_in_hse06_ev": 2.96, "below_conduction_edge_in_hse06_ev": 2.18}], "states_in_hse06": [{"charge": "0", "unpaired_electrons": 7, "carriers": "on or beside the defect", "lowest_of_the_charges_tried_at_fermi_levels": "below 1.13 eV", "formation_energy_in_r2scan_ev": 3.88, "bonds_of_the_added_Eu": "O at 2.16, O at 2.16, O at 2.37, O at 2.39, O at 2.42, O at 2.44, O at 2.44 Å", "atoms_with_most_spin": [{"atom": "Eu108", "spin": 6.0}, {"atom": "O27", "spin": 0.65, "from_the_added_atom_angstrom": 2.4, "bonds": "Zr at 2.16, Zr at 2.20, Eu at 2.42 Å"}, {"atom": "O22", "spin": 0.33, "from_the_added_atom_angstrom": 3.5, "bonds": "Zr at 2.14, Zr at 2.15, Zr at 2.16 Å"}], "other_minima": [{"uncorrected_energy_over_this_in_hse06_ev": 0.38, "unpaired_electrons": 7, "carriers": "some trapped elsewhere in the film"}], "unpaired_electrons_tried_in_either_method": [7], "starts": {"HSE06": 3, "r²SCAN": 9}, "largest_force_ev_per_angstrom": 0.032, "relaxed_positions_of_atoms_that_moved_over_0.15_angstrom": {"O16": [8.35, 7.55, 9.78], "O22": [8.08, 10.5, 10.29], "O26": [9.41, 6.99, 3.24], "O28": [7.26, 2.24, 10.0], "O31": [8.59, 5.45, 1.18], "O43": [-0.74, 3.77, 2.2], "O52": [0.59, 8.4, 1.11], "O53": [8.6, -2.03, 2.08], "O66": [5.27, 10.15, 0.14], "Zr81": [8.95, -0.22, 1.18], "Zr106": [6.63, 9.0, 9.72]}}, {"charge": "−1", "unpaired_electrons": 6, "carriers": "on or beside the defect", "lowest_of_the_charges_tried_at_fermi_levels": "above 1.13 eV and below 3.95 eV", "formation_energy_in_r2scan_ev": 4.22, "correction_included_in_hse06_ev": -0.01, "bonds_of_the_added_Eu": "O at 2.15, O at 2.16, O at 2.38, O at 2.39, O at 2.41, O at 2.42, O at 2.47 Å", "atoms_with_most_spin": [{"atom": "Eu108", "spin": 6.01}], "unpaired_electrons_tried_in_either_method": [6], "starts": {"HSE06": 1, "r²SCAN": 10}, "largest_force_ev_per_angstrom": 0.01, "relaxed_positions_of_atoms_that_moved_over_0.15_angstrom": {"O16": [8.35, 7.63, 9.77], "O26": [9.41, 7.0, 3.23], "O27": [10.04, 9.91, 10.7], "O31": [8.58, 5.48, 1.15], "O53": [8.57, -2.0, 2.05]}}, {"charge": "−2", "unpaired_electrons": 7, "carriers": "on or beside the defect", "lowest_of_the_charges_tried_at_fermi_levels": "above 3.95 eV", "formation_energy_in_r2scan_ev": 7.08, "correction_included_in_hse06_ev": 0.16, "bonds_of_the_added_Eu": "O at 2.24, O at 2.27, O at 2.47, O at 2.48, O at 2.51, O at 2.55, O at 2.55 Å", "atoms_with_most_spin": [{"atom": "Eu108", "spin": 6.83}], "unpaired_electrons_tried_in_either_method": [7], "starts": {"HSE06": 1, "r²SCAN": 9}, "largest_force_ev_per_angstrom": 0.022, "relaxed_positions_of_atoms_that_moved_over_0.15_angstrom": {"O4": [10.91, 6.46, 10.21], "O9": [6.25, 7.27, 7.87], "O16": [8.29, 7.59, 9.69], "O26": [9.37, 6.97, 3.31], "O27": [10.1, 10.01, 10.67], "O31": [8.55, 5.34, 1.17], "O43": [-0.65, 3.81, 2.23], "O52": [0.65, 8.34, 1.17], "O53": [8.56, -1.93, 2.14]}}]}